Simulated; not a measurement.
{"formula": "WAl5", "space_group": "P6_322", "property": "barrier to an atom's migration", "of": {"atom": "Al", "mechanism": "vacancy", "path": "the easiest that leads in all three directions"}, "method": {"name": "r²SCAN in a supercell, on paths from nudged elastic bands in the learned potential PET-MAD", "program": "The DFT code, with UPET 0.3.1 and ASE 3.30 for the paths", "known_error": "For vacancies in eight pure metals in our tests, plain r²SCAN missed measured barriers by 0.12 eV on average."}, "notes": ["The barrier is the least energy, above the lowest form of one isolated vacancy, at which the hops that were found join into one network in three directions. The energy to make the vacancy, its binding to other defects, and zero-point motion are left out.", "The supercell has 48 atoms and repeats every 8.8 Å, with the crystal's lattice held. The vacancy is neutral, since the crystal is a metal.", "The potential's own values and the size corrections come from structures that the learned potential PET-MAD relaxed and DFT didn't. The potential was trained on r²SCAN.", "Each energy has its own size correction, for the strain between the defect and its periodic copies, which the potential finds in a cell of 288 atoms.", "An element's sites are numbered in the order in which the structure lists them.", "Fixed settings of the search for hops, unless a run says otherwise: BFGS relaxes the defect's forms to 0.015 eV/Å or for 150 steps, whichever comes first. A band starts with 5 to 9 images between its ends, and has springs of 1 eV/Å² and the improved tangent. FIRE moves it to 0.3 eV/Å or for 25 steps, and then, with its top image climbing and looser limits for the others, to 0.04 eV/Å or for 80 steps. A band that passes a resting place is split there. A top image that hasn't settled is then moved on its own, by BFGS. A hop is given up if its ends relax to other places, if over 0.12 eV/Å is left on its top image, or if an atom jumps over 2.2 Å between images. In a larger cell BFGS relaxes each form and saddle to 0.01 eV/Å or for 110 steps, with a saddle kept from moving along its band. Any band still running 120 minutes into the search is stopped, and so is any relaxation at 180 minutes.", "Fixed settings of DFT's correction of a hop: it takes up to 10 quasi-Newton steps, which start from the potential's force constants and move no atom over 0.2 Å. They end once the next is predicted to change the energy by under 0.02 eV, or 0.06 after the last that is allowed, and that change is added. A saddle whose first forces reach 0.15 eV/Å (rms) is also tested by a step off it.", "The values leave out spin–orbit coupling."], "caution": "Some of these results are doubtful; see the notes after them.", "structure": {"cell": {"a": 4.869, "c": 8.831}, "sites": [["W", "2c", "1/3", "2/3", 0.25], ["Al", "2b", 0, 0, 0.25], ["Al", "2d", "1/3", "2/3", 0.75], ["Al", "6g", 0.6629, 0, 0]], "relaxed_in": "r²SCAN", "starting_structure": "a calculated one from the Materials Project"}, "values": {"barrier_in_all_three_directions_eV": 0.85, "hops_calculated_in_DFT": [{"between": "Al3 and Al1", "length_Å": 2.75, "direction": "in the ac plane", "saddle_above_the_lowest_form_eV": 0.85}, {"between": "Al3 and Al2", "length_Å": 2.73, "saddle_above_the_lowest_form_eV": 1.06}], "energy_above_the_lowest_form_eV": {"Al3": 0.0, "Al1": 0.15}, "neighbours_of_the_moving_atom": {"at_the_limiting_saddle": "4 Al at 2.49 to 2.89 Å and 1 W at 2.58 Å", "nearest_other_atom_there": "Al at 3.06 Å", "nearest_Al_there_had_they_not_moved": "2.34 to 2.98 Å", "nearest_Al_when_it_is_on_its_lattice_site": "9 at 2.75 to 2.81 Å"}, "size_correction_in_the_barrier_eV": -0.05, "by_the_learned_potential_alone": {"barrier_in_all_three_directions_eV": 0.86, "energies_along_the_limiting_hop_without_size_correction_eV": [0.0, 0.2, 0.61, 0.91, 0.77, 0.41, 0.18], "limiting_hop_bows_by_Å": 0.0}}, "ground_state": {"method": "r²SCAN", "program": "dft", "energy_above_hull_meV_per_atom": 0, "magnetic_order": "none"}, "notes_on_the_results": {"notes": ["As the potential relaxes it, without DFT, the vacancy is lowest at Al3. It is 0.14 eV higher at Al1 and 0.26 eV higher at Al2.", "For the vacancy, DFT's energy is that of a structure which the potential relaxed and DFT didn't, since DFT's forces on it were already small. The path also needs 1 other kind of hop, with a lower saddle, which this calculation left to the potential. Only hops between Al's own sites were tried, though in an alloy a path through another element's may be lower.", "On the potential's vacancy and saddle, r²SCAN found forces of 0.10 eV/Å (rms). Relaxing the saddle in r²SCAN moved atoms by up to 0.06 Å. That took 1 step for the saddle.", "The easiest path, which crosses the crystal in the ab plane, takes 0.63 eV, by a calculation that rests partly on structures which only the potential relaxed.", "In the supercell the potential has 0.56 eV for the saddle that limits its own easiest path, and on the same structures, with no atom moved, a second potential, PET-OMat, has 0.70 eV.", "The search follows a limited number of forms and hops, and can miss a lower path. Of 7 candidate hops, 5 were followed to a saddle."]}, "run_times": {"this_property": ["The learned potential PET-MAD, relaxations and nudged elastic bands for a vacancy's hops (47 atoms, at least 5 paths, minima and saddles relaxed again with 287 atoms): 2.1 min on 16 vCPUs (AMD EPYC).", "The learned potential PET-MAD, finite-difference Hessian to precondition DFT's steps, 4 runs (47 atoms): 25 to 36 s each on 4 vCPUs (Intel Xeon), summing to 2.0 min.", "r²SCAN single point, 7 runs (47 atoms, 5×5×5 k-mesh): 14 to 77 s each on 16 vCPUs (AMD EPYC), summing to 5.2 min.", "Together these used 2.1 vCPU-hours."]}}